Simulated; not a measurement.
{"formula": "CaMo3O(PO4)3", "space_group": "P2_1/m", "property": "magnetic ground state among collinear orders", "method": {"name": "r²SCAN+U (U = 2.7 eV on Mo)", "program": "dft", "known_error": "On oxides and halides with a U in our tests, it told rightly whether a magnet has a net moment or is an antiferromagnet in 158 of 184, missed measured ordered moments by 0.3 μB on average, and gave an order to 10 of 11 that really have none. Its competing phases and elements may have used any of our builds. Put on one zero, their energies agreed within 0.13 meV per atom in nine of ten, but about one magnetic run in fifty ended in another state."}, "notes": ["The moments are spins alone, and a site's is that within a sphere whose radius is about 0.4 of its atom's shortest bond. That holds only a third to three quarters of a 4d or 5d ion's spin.", "A label such as Mo1 counts that element's sites, in the structure's order.", "The gap in r²SCAN+U may be too narrow, but a U on Mo or W can also open a gap in a crystal that is really a metal."], "caution": "Some of these results are doubtful; see the notes after them.", "structure": {"cell": {"a": 7.51, "b": 6.612, "c": 10.638, "beta": 99.42}, "sites": [["Ca", "2e", 0.3452, 0.25, 0.8073], ["Mo", "2a", 0, 0, 0], ["Mo", "2e", 0.3515, 0.25, 0.2108], ["Mo", "2e", 0.7617, 0.25, 0.4397], ["P", "2e", 0.2186, 0.25, 0.4989], ["P", "2e", 0.6748, 0.25, 0.1094], ["P", "2e", 0.7465, 0.25, 0.7636], ["O", "2e", 0.0295, 0.25, 0.4189], ["O", "2e", 0.1084, 0.25, 0.102], ["O", "2e", 0.3614, 0.25, 0.41], ["O", "2e", 0.4822, 0.25, 0.0343], ["O", "2e", 0.6425, 0.25, 0.2506], ["O", "2e", 0.8165, 0.25, 0.6387], ["O", "2e", 0.9173, 0.25, 0.8711], ["O", "4f", 0.2262, 0.5526, 0.9085], ["O", "4f", 0.2511, 0.0675, 0.591], ["O", "4f", 0.3745, 0.5697, 0.2158]], "relaxed_in": "r²SCAN+U (U = 2.7 eV on Mo)", "starting_structure": "a calculated one from the Alexandria database"}, "values": {"magnetic_order": "ferrimagnetic", "kind_of_order_is_decided_in_this_method": false, "net_moment_μB_per_formula_unit": 3.0, "magnetisation_T": 0.13, "site_moments_μB": {"Mo1": 1.69, "Mo2": -1.58, "Mo3": 1.72}, "list_of_orders": [{"order": "spins opposed in none of the Mo1–Mo1 pairs at 3.30 Å, all of the Mo1–Mo2 pairs at 3.58 Å, all of the Mo2–Mo3 pairs at 3.63 Å, all of the Mo3–Mo3 pairs at 4.88 Å and all of the Mo2–Mo3 pairs at 5.16 Å", "energy_meV_per_magnetic_atom": -12.6}, {"order": "spins opposed in none of the Mo1–Mo1 pairs at 3.30 Å, all of the Mo1–Mo2 pairs at 3.58 Å, all of the Mo2–Mo3 pairs at 3.63 Å, all of the Mo3–Mo3 pairs at 4.88 Å and none of the Mo2–Mo3 pairs at 5.16 Å", "energy_meV_per_magnetic_atom": -12.5}, {"order": "spins opposed in none of the Mo1–Mo1 pairs at 3.30 Å, all of the Mo1–Mo2 pairs at 3.58 Å, all of the Mo2–Mo3 pairs at 3.63 Å, none of the Mo3–Mo3 pairs at 4.88 Å and none of the Mo2–Mo3 pairs at 5.16 Å", "energy_meV_per_magnetic_atom": -12.2}, {"order": "the ground state's order (spins opposed in none of the Mo1–Mo1 pairs at 3.30 Å, all of the Mo1–Mo2 pairs at 3.58 Å, all of the Mo2–Mo3 pairs at 3.63 Å, none of the Mo3–Mo3 pairs at 4.88 Å and all of the Mo2–Mo3 pairs at 5.16 Å)", "energy_meV_per_magnetic_atom": -12.2}, {"order": "spins opposed in all of the Mo1–Mo1 pairs at 3.30 Å, half of the Mo1–Mo2 pairs at 3.58 Å, all of the Mo2–Mo3 pairs at 3.63 Å, all of the Mo3–Mo3 pairs at 4.88 Å and none of the Mo2–Mo3 pairs at 5.16 Å", "energy_meV_per_magnetic_atom": -8.1}, {"order": "parallel spins", "energy_meV_per_magnetic_atom": 0}]}, "ground_state": {"method": "r²SCAN+U", "program": "dft", "energy_above_hull_meV_per_atom": 43}, "notes_on_the_results": {"notes": ["By their coarse meshes of k-points, the list's energies can be several meV off.", "The magnetic order is undecided, since the lowest states are too close to rank with confidence. One of them has opposed spins and no net moment, and the values are for another. Spins are parallel out to 3.31 Å, and opposed in all of the Mo1–Mo2 pairs at 3.58 Å and in all of the Mo2–Mo3 pairs at 3.60 Å.", "No state is clearly lower than this one, of those found from 35 collinear starts. The list's distances and energies, per Mo, are from rougher runs with fewer k-points, on the structure relaxed from parallel spins. With the two compared states relaxed and with the full k-points, this state lies 14.4 meV per Mo below parallel spins. The gap depends on the order: in r²SCAN+U and on the same k-points, another state, with opposed spins and no net moment, has a gap that is 0.23 eV wider. The list leaves out further states, from −10.8 up.", "A U works against bonds between atoms of Mo or W, and favours moments in their place. In our tests the U stretched the Mo–Mo pairs of four halides 0.6 to 0.7 Å beyond their measured lengths, which r²SCAN alone missed by 0.2 to 0.3. It stretched two other crystals' by 0.2, and left several as they were. In this crystal, atoms of Mo or W have moments, and their polyhedra share edges or faces. Not all such neighbours really bond. But if these do, their moments, their couplings and the gap may be false, and a form with shorter bonds may be more stable. An oxide may also seem much more stable than it is: of 36 with such moments, the U lowered the energy above the hull in 28, and by over 100 meV per atom in 11."]}}